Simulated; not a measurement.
{"formula": "OsSbTe", "space_group": "P2_1/c", "property": "lattice thermal conductivity", "of": {"temperature_K": 300}, "method": {"name": "the phonons' Boltzmann equation with three-phonon, four-phonon and isotope scattering, and wave-like tunnelling between branches, on forces from r²SCAN", "program": "The DFT code, phono3py 4.13 and FourPhonon 1.3, with our own scripts for the force constants", "known_error": "In our test of r²SCAN near 300 K on 44 crystals that are bonded in three dimensions, it lay typically 13% above single crystals' measured values and 50% above polycrystals', and one in ten was off by a factor of 2."}, "notes": ["The conductivity is a mean over directions, for the perfect lattice as it is at 0 K, whether or not that survives to this temperature.", "The force constants were fitted to the forces in 118 randomly displaced supercells, with Born charges found by perturbation theory with r²SCAN.", "The strongest bonds set the cubic forces' share, which says little of a loosely held atom.", "The carriers' medians are weighted by the heat that each mode carries, and that of the free path needn't be the product of the other two. These medians follow whichever modes still carry the heat, so more scattering can raise them.", "Branches are counted from the lowest at each wavevector.", "The phonons' mesh has 729 wavevectors, and a listed mode's share of the heat is that of all its equivalent wavevectors together. The modes nearest Γ also stand for the longer waves that the mesh misses, so their shares, and those of the lowest frequencies, depend on the mesh.", "The grains' walls are taken to scatter every phonon.", "The crystal is taken as perfectly ordered, and any mixing of its elements on one kind of site, as in a solid solution, would usually lower the conductivity, and greatly if their masses differ widely.", "Wavevectors q are in the reciprocal axes of the conventional cell.", "The values leave out spin–orbit coupling."], "caution": "The crystal's structure or ground state is in some doubt; see the notes after the results.", "values": {"conductivity_W_per_m_K": 21, "conductivity_by_axis_W_per_m_K": {"a": 21, "b": 20, "c": 21}, "principal_conductivities_W_per_m_K": [20, 20, 21], "isotopically_pure_conductivity_W_per_m_K": 22, "conductivity_in_100_nm_grains_W_per_m_K": 10, "frequency_below_which_heat_is_carried_in_100_nm_grains_cm-1": {"50%": 87, "90%": 147}, "percent_of_heat_by_the_lowest_three_branches_in_100_nm_grains": 48, "lattice_thermal_diffusivity_mm2_per_s": 12, "isochoric_heat_capacity_MJ_per_m3_K": 1.75, "heat_carriers": {"median_free_path_nm": 85, "median_speed_km_per_s": 2.4, "median_lifetime_ps": 36, "percent_of_heat_capacity_that_carries_half_the_heat": 3.2}, "frequency_below_which_heat_is_carried_cm-1": {"50%": 71, "90%": 135}, "percent_of_heat_by_frequency_cm-1": {"0 to 20": 5, "20 to 40": 19, "40 to 60": 15, "60 to 80": 20, "80 to 100": 13, "100 to 120": 10, "120 to 140": 9, "140 to 160": 4, "over 160": 4}, "percent_of_heat_by_branch": {"1": 25, "2": 18, "3": 21, "4": 4, "5": 4, "6": 3, "7 to 36": 23}, "modes_that_carry_the_most_heat": [{"branch": 3, "at": "q = (1/9, 0, −1/9)", "equivalent_wavevectors": 2, "frequency_cm-1": 30, "speed_km_per_s": 4.5, "lifetime_ps": 190, "percent_of_heat": 1.4}, {"branch": 3, "at": "q = (0, 0, 1/9)", "equivalent_wavevectors": 2, "frequency_cm-1": 29, "speed_km_per_s": 4.8, "lifetime_ps": 170, "percent_of_heat": 1.4}, {"branch": 3, "at": "q = (1/9, 0, 0)", "equivalent_wavevectors": 2, "frequency_cm-1": 29, "speed_km_per_s": 4.7, "lifetime_ps": 140, "percent_of_heat": 1.2}, {"branch": 1, "at": "q = (0, 1/9, 0)", "equivalent_wavevectors": 2, "frequency_cm-1": 14, "speed_km_per_s": 2.5, "lifetime_ps": 480, "percent_of_heat": 1.1}, {"branch": 3, "at": "q = (0, 1/9, 0)", "equivalent_wavevectors": 2, "frequency_cm-1": 30, "speed_km_per_s": 5.2, "lifetime_ps": 110, "percent_of_heat": 1.1}, {"branch": 1, "at": "q = (1/9, 1/9, −1/9)", "equivalent_wavevectors": 4, "frequency_cm-1": 24, "speed_km_per_s": 2.9, "lifetime_ps": 190, "percent_of_heat": 1.0}, {"branch": 1, "at": "q = (1/9, 0, 0)", "equivalent_wavevectors": 2, "frequency_cm-1": 15, "speed_km_per_s": 2.5, "lifetime_ps": 410, "percent_of_heat": 1.0}, {"branch": 2, "at": "q = (1/9, 1/9, −1/9)", "equivalent_wavevectors": 4, "frequency_cm-1": 25, "speed_km_per_s": 2.9, "lifetime_ps": 180, "percent_of_heat": 1.0}], "heat_capacity_weighted_anharmonic_linewidth_percent_of_frequency": 0.18, "cubic_forces_at_classical_thermal_displacements_percent_of_harmonic": 11, "four_phonon_percent_of_heat_carrying_phonons_scattering": 4, "tunnelling_percent_of_conductivity": 0}, "structure": {"cell": {"a": 6.663, "b": 6.564, "c": 6.734, "beta": 113.63}, "sites": [["Os", "4e", 0.2238, 0.0009, 0.2051], ["Sb", "4e", 0.3598, 0.1391, 0.6154], ["Te", "4e", 0.1534, 0.6345, 0.318]], "relaxed_in": "r²SCAN", "starting_structure": "a calculated one from the Materials Project"}, "ground_state": {"method": "r²SCAN", "program": "dft", "energy_above_hull_meV_per_atom": 0, "magnetic_order": "none"}, "notes_on_the_results": {"notes": ["The direction of the lowest principal value lies 30° from the normal to b and c.", "The conductivity would be 4% higher without four-phonon scattering, and 1% lower in the relaxation-time approximation.", "Our own correction for the longest sound waves, which phono3py's mesh samples poorly, gives 8% of the conductivity.", "By the fitted force constants, the lowest optical mode at Γ is 84 cm⁻¹, with 40% of its kinetic energy on Te, 39% on Sb and 21% on Os; and the lowest mode of the waves that double the cell, at q = (1/2, 0, 0), is 58 cm⁻¹, moving the atoms mostly along c, with 42% of its kinetic energy on Os, 36% on Te and 22% on Sb. A mode can be low because its atoms are heavy, so these shares needn't show which atom is held most loosely.", "A separate calculation of its harmonic spectrum, by frozen waves, found no imaginary mode at its own wavevectors.", "The remaining notes are on the crystal's structure and ground state.", "Without spin–orbit coupling, a narrow gap in r²SCAN of a compound of Sb, Te, Hg or Tl can be too wide as well as too narrow."]}, "run_times": {"this_property": ["Drawing of randomly displaced supercells: 1 s on 4 vCPUs (AMD EPYC).", "r²SCAN single point, 102 runs: from 9 s (48 atoms, 2×2×2 k-mesh) to 55 s (60 atoms, 9 k-points) on 16 vCPUs, summing to 44 min.", "r²SCAN single point, 20 runs (36 atoms): from 24 s (2×2×2 k-mesh) to 52 s (9 k-points) on 4 vCPUs (Intel Xeon), summing to 14 min.", "r²SCAN DFPT permittivity and Born charges with their ground state (12 atoms, 96 k-points, further k-points of its own for the field's response): 29 s on 16 vCPUs (AMD EPYC).", "phono3py and FourPhonon, phonon Boltzmann transport with three-phonon scattering and randomly sampled four-phonon processes, after a fit of force constants to given forces (12 atoms, 729 three-phonon q-points): 8.8 min on 16 vCPUs (AMD EPYC).", "Together these used 15 vCPU-hours."]}}